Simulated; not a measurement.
{"title": "2 P (top layer) → P₂(g) + a dimer vacancy, at the two atoms of one dimer (bare P and bare P) on Si(001)-2×1, strained by +3.0% in its plane", "sort": "desorption of a group V dimer", "process": "epitaxy on Si from the vapour, or its doping, pretreatment or contamination", "equation": "2 P (top layer) → P₂(g) + a dimer vacancy", "surface": "Si(001)-2×1, strained by +3.0% in its plane: rows of dimers, eight to a cell. It is clean. The site is the two atoms of one dimer (P and P), which are bare.", "series": [{"series": "desorption of a group V dimer, as the strain changes (reaction: 2 P (top layer) → P₂(g) + a dimer vacancy; crystal: Si; face: (001)-2×1; cover of the other sites: none; at the two atoms of one dimer (bare P and bare P))", "what_changes": "the strain", "here": "strained by +3.0% in its plane"}, {"series": "desorption of a group V dimer, as the top layers change (reaction: 2 P (top layer) → P₂(g) + a dimer vacancy; crystal: Si; face: (001)-2×1; cover of the other sites: none; strain: strained by +3.0% in its plane; at the two atoms of one dimer (bare P and bare P))", "what_changes": "the top layers", "here": "the crystal's own"}, {"series": "desorption of a group V dimer, as the reaction changes (crystal: Si; face: (001)-2×1; cover of the other sites: none; site: the two atoms of one dimer; strain: strained by +3.0% in its plane)", "what_changes": "the reaction", "here": "2 P (top layer) → P₂(g) + a dimer vacancy, at the two atoms of one dimer (bare P and bare P)"}], "method": {"slab": "The slab has 7 atomic layers, and was built, before its strain, at the bulk's r²SCAN+rVV10 lattice constants. Its lowest two layers are held, as is the underside's ending of H. The top's reconstruction and cover were chosen, and weren't tested against others. For this record DFT relaxed all but the 64 held atoms of the slab's 144 (Si₁₁₀P₂H₃₂), in a periodic cell of 15.84 by 15.84 Å at 90° (2.51 nm²) that is 22.5 Å high.", "dft": "Plane-wave PAW DFT in our DFT code, with a cutoff of 510 eV (around which the plane waves fade out), the single k-point (0.25, 0.25), Gaussian smearing of 0.02 eV and a dipole correction. Each gas is one molecule in a box, at the same cutoff. Structures were converged on r²SCAN+rVV10's own forces, to 0.03 eV/Å unless a doubt says otherwise, by our optimiser, in which a learned potential only chooses the next point. Each energy is then a single point with a search for lower electronic states, magnetic ones included. The values in HSE06-D3(BJ), rev-vdW-DF2 and RPBE are such single points on r²SCAN+rVV10's structures, and not those methods' own minima or saddles. RPBE has no dispersion term, so can put a state that dispersion binds, as it does a large adsorbed molecule, far too high.", "search": "Paths were searched with the potential PET-MAD (PET-MAD-S 1.6, learned from r²SCAN without spin), with D3(BJ) added. From 1 choice of reacting atoms it relaxed 80 poses with the bonds half made, tried to climb from 1 of them to saddles, and drove the bonds from 10 other starts, and found 10 paths, repeats included. One of the lowest paths was then tried in DFT. A lower path, or another reaction altogether, may exist.", "zero_point_terms": "They are harmonic, from the vibrations of 16 atoms at and around the reacting bonds, with all the others held. Each is for r²SCAN+rVV10's own states, and needn't suit a method whose value is between others."}, "known_errors": ["This sort of step hasn't been checked against measurements. Where 17 of our saddles' energies from the gas were set against experiments, mostly for small molecules on silicon and metals, r²SCAN+rVV10 was off by 0.38 eV on average (70% of their mean size), and too low in 16. On the same structures the error was 0.30 eV (55%) in rev-vdW-DF2, 0.28 eV (51%) in RPBE.", "In 94 random steps of this kind, a second search with two to four times the tries found a path more than 0.1 eV lower, or one with no barrier, in 6, where barriers averaged 1.0 eV. Six slower ones hadn't ended, and neither search can find a mechanism that wasn't among its routes.", "On our structures, mostly of non-metals, VASP's single points repeated 133 of r²SCAN+rVV10's barriers to 0.008 eV on average (1% of their mean size), and 159 reaction energies to 0.012 eV (1%). A finer k-mesh moved such values by under 0.01 eV on average (under 1%), and by 0.17 eV at most.", "Energies are electronic ones, extrapolated to no smearing, with no zero-point, thermal or entropy terms and no spin–orbit coupling. They hold for this slab and coverage, and the slab's size wasn't varied for this case."], "reacting_bonds": {"site_and_mechanism": "the two atoms leave together", "bonds_to_break": ["P11–Si23", "P11–Si27", "P12–Si28", "P12–Si24"]}, "outcome": "No saddle was found. The atoms were dragged into the product's bonding, and fell out of it when they were let go. So as far as it was followed, the step needs only the rise to the products apart. The rest of the way to the gas wasn't calculated.", "values": [{"quantity": "rise with no saddle", "definition": "The energy of the products apart less that of the path's start. r²SCAN+rVV10 found no saddle on the way. The other methods didn't test for one.", "eV": {"r²SCAN+rVV10": 5.1, "HSE06-D3(BJ)": 5.26, "rev-vdW-DF2": 4.53, "RPBE": 3.84}, "agreement": "The slab's 3 methods with dispersion span 0.73 eV, or 14% of r²SCAN+rVV10's value.", "zero_point_term_to_add_eV": {"r²SCAN+rVV10": -0.07}}, {"quantity": "largest rise", "definition": "Each method's own largest rise from one state to a later one, between the reactants and the products, among the states that it calculated. In r²SCAN+rVV10 it's from the path's start to the products apart.", "eV": {"r²SCAN+rVV10": 5.1, "HSE06-D3(BJ)": 5.28, "rev-vdW-DF2": 4.66, "RPBE": 4.01}, "agreement": "The slab's 3 methods with dispersion span 0.62 eV, or 12% of r²SCAN+rVV10's value.", "zero_point_term_to_add_eV": {"r²SCAN+rVV10": -0.07}}, {"quantity": "reaction energy", "definition": "The energy of the products apart less that of the surface before the step. It's negative where the step releases energy. The surface after is the lowest of 3 relaxed forms.", "eV": {"r²SCAN+rVV10": 5.08, "HSE06-D3(BJ)": 5.28, "rev-vdW-DF2": 4.66, "RPBE": 4.01}, "agreement": "The slab's 3 methods with dispersion agree on the sign, and span 0.62 eV, or 12% of r²SCAN+rVV10's value. RPBE, without dispersion, has the same sign as r²SCAN+rVV10.", "zero_point_term_to_add_eV": {"r²SCAN+rVV10": -0.08}}], "notes": ["HSE06-D3(BJ)'s values are less sure, since the program warned of the surface after the step (dispersion reference change).", "In rev-vdW-DF2 the atoms' moments differ much from r²SCAN+rVV10's in the path's start."], "states": {"about": "All of these are r²SCAN+rVV10's, unless a key names another method. An atom's number is its place in the cell, and a bonded neighbour is any atom within about 1.3 times the sum of the covalent radii, which at a saddle can be a mere contact. Energies count from the surface before the step, with any arriving gas far away. Bader's charges are left out where their basins were doubtful, and on a slab with covalent bonds between like atoms, where their signs can mislead. Löwdin's are on another scale, and are too positive by the electrons that their orbitals miss, as their mean shows. Atoms' moments are Hirshfeld's. A slab's gap and edges are those of the whole thin slab at its k-points, surface states and underside included, so they aren't the material's own. Those points omit Γ, so they can overstate even the slab's gap, and serve only to compare states. Where a molecule has no bound empty level, its LUMO is a state of its box. The dipole is the whole cell's, and is positive where its positive end is on top.", "in_order": [{"state": "the surface before the step", "is": "a minimum", "energy_eV": 0.0, "lengths_Å": {"P11–Si23": 2.34, "P11–Si27": 2.34, "P12–Si28": 2.35, "P12–Si24": 2.35}, "bonded_neighbours_Å": {"P11": "P12 2.29, Si27 2.34, Si23 2.34", "P12": "P11 2.29, Si28 2.35, Si24 2.35", "Si23": "P11 2.34, Si39 2.34, Si7 2.39, Si38 2.44", "Si24": "P12 2.35, Si8 2.36, Si39 2.36, Si40 2.44", "Si27": "P11 2.34, Si43 2.34, Si15 2.39, Si42 2.44", "Si28": "P12 2.35, Si16 2.36, Si43 2.36, Si44 2.44"}, "loewdin_charges_e": {"P11": -0.07, "P12": -0.06, "Si23": 0.15, "Si24": 0.1, "Si27": 0.15, "Si28": 0.1, "mean of all atoms": 0.04}, "gap_eV": {"r²SCAN+rVV10": 0.31, "HSE06-D3(BJ)": 0.65}, "band_edges_from_the_vacuum_eV": {"r²SCAN+rVV10": {"highest_filled": -5.22, "lowest_empty": -4.91}, "HSE06-D3(BJ)": {"highest_filled": -5.37, "lowest_empty": -4.72}}, "dipole_e_Å": -0.38}, {"state": "the path's start", "is": "a minimum", "energy_eV": -0.03, "lengths_Å": {"P11–Si23": 2.34, "P11–Si27": 2.34, "P12–Si28": 2.34, "P12–Si24": 2.34}, "bonded_neighbours_Å": {"P11": "P12 2.31, Si27 2.34, Si23 2.34", "P12": "P11 2.31, Si24 2.34, Si28 2.34", "Si23": "P11 2.34, Si39 2.35, Si7 2.37, Si38 2.44", "Si24": "P12 2.34, Si39 2.35, Si8 2.36, Si40 2.44", "Si27": "P11 2.34, Si43 2.35, Si15 2.37, Si42 2.44", "Si28": "P12 2.34, Si43 2.35, Si16 2.36, Si44 2.44"}, "loewdin_charges_e": {"P11": -0.07, "P12": -0.07, "Si23": 0.14, "Si24": 0.13, "Si27": 0.14, "Si28": 0.13, "mean of all atoms": 0.04}, "moments_muB": {"cell": 0.0, "Si7": 0.4, "Si15": -0.4, "Si16": 0.38, "Si8": -0.37}, "gap_eV": {"r²SCAN+rVV10": 0.29, "HSE06-D3(BJ)": 0.61}, "dipole_e_Å": -0.33}, {"state": "the path's end", "is": "no minimum, but the point to which the atoms were dragged", "energy_eV": 4.66, "lengths_Å": {"P11–Si23": 4.48, "P11–Si27": 4.48, "P12–Si28": 3.68, "P12–Si24": 3.68}}, {"state": "the surface after the step", "is": "a minimum", "bonded_neighbours_Å": {"Si23": "Si7 2.27, Si39 2.32, Si38 2.38", "Si24": "Si8 2.29, Si39 2.39, Si40 2.41", "Si27": "Si15 2.27, Si43 2.32, Si42 2.38", "Si28": "Si16 2.29, Si43 2.39, Si44 2.42"}, "loewdin_charges_e": {"Si23": 0.13, "Si24": -0.1, "Si27": 0.13, "Si28": -0.09, "mean of all atoms": 0.04}, "gap_eV": {"r²SCAN+rVV10": 0.19, "HSE06-D3(BJ)": 0.52}, "band_edges_from_the_vacuum_eV": {"r²SCAN+rVV10": {"highest_filled": -5.03, "lowest_empty": -4.84}, "HSE06-D3(BJ)": {"highest_filled": -5.16, "lowest_empty": -4.64}}, "dipole_e_Å": -0.28}, {"state": "the leaving gas", "is": "a molecule of P₂", "bonded_neighbours_Å": {"P11": "P12 1.89", "P12": "P11 1.89"}, "loewdin_charges_e": {"P11": 0.09, "P12": 0.09, "mean of all atoms": 0.09}, "homo_lumo_gap_eV": {"r²SCAN+rVV10": 4.07, "HSE06-D3(BJ)": 4.73}}]}, "structures": {"about": "Positions in Å of the reacting groups and the atoms that hold them, with the vacuum along +z. The slab is periodic in its plane, so two bonded atoms may be printed a cell apart. The minima and saddles are r²SCAN+rVV10's.", "the path's start": "Si7 8.76 4.04 14.64; Si8 11.04 4.01 14.52; P11 8.75 7.92 14.83; P12 11.06 7.92 14.84; Si15 8.76 11.79 14.64; Si16 11.04 11.82 14.53; Si23 8.11 6.06 13.57; Si24 11.70 6.07 13.56; Si27 8.11 9.78 13.57; Si28 11.70 9.77 13.56; Si38 5.95 5.98 12.43; Si39 9.90 5.96 12.05; Si40 13.85 5.97 12.42; Si42 5.95 9.86 12.43; Si43 9.90 9.87 12.04; Si44 13.85 9.87 12.42", "the surface after the step": "Si7 8.70 3.93 14.84; Si8 10.99 3.99 14.22; Si15 8.70 11.91 14.84; Si16 10.99 11.85 14.22; Si23 8.02 5.45 13.31; Si24 11.84 6.06 13.73; Si27 8.02 10.39 13.31; Si28 11.84 9.78 13.72; Si38 5.89 5.92 12.37; Si39 9.98 6.03 12.22; Si40 13.85 5.91 12.40; Si42 5.89 9.91 12.37; Si43 9.98 9.81 12.22; Si44 13.85 9.93 12.40"}, "run_times": ["relaxations with the learned potential PET-MAD and D3(BJ) (144 atoms): 56 s on 8 vCPUs (AMD EPYC).", "r²SCAN+rVV10 relaxation in our DFT code, with the learned potential PET-MAD choosing the steps, 8 runs (142 to 144 atoms): 61 to 543 s each on 16 vCPUs (AMD EPYC).", "r²SCAN+rVV10 single point in our DFT code, with a search for lower electronic states, 11 runs (142 to 144 atoms): 256 to 995 s each on 16 vCPUs (AMD EPYC).", "search for the step's paths with the learned potential PET-MAD and D3(BJ) (144 atoms): 478 s on 16 vCPUs (AMD EPYC).", "r²SCAN+rVV10 search for saddles and their ends in our DFT code, with the learned potential PET-MAD choosing the steps (144 atoms): 3,972 s on 16 vCPUs (AMD EPYC).", "r²SCAN+rVV10 relaxation of a molecule in our DFT code, with the learned potential PET-MAD choosing the steps (2 atoms): 27 s on 8 vCPUs (Intel Xeon).", "r²SCAN+rVV10 single point of a molecule in our DFT code, with a search for lower electronic states (2 atoms): 34 s on 8 vCPUs (Intel Xeon).", "rev-vdW-DF2 single point of a molecule in our DFT code, with a search for lower electronic states (2 atoms): 19 s on 8 vCPUs (AMD EPYC).", "RPBE single point of a molecule in our DFT code, with a search for lower electronic states (2 atoms): 10 s on 8 vCPUs (AMD EPYC).", "HSE06-D3(BJ) single point of a molecule in our DFT code, with a search for lower electronic states (2 atoms): 17 s on 8 vCPUs (AMD EPYC).", "rev-vdW-DF2 single point in our DFT code, with a search for lower electronic states (144 atoms): 139 s on 16 vCPUs (AMD EPYC).", "RPBE single point in our DFT code, with a search for lower electronic states (144 atoms): 89 s on 16 vCPUs (AMD EPYC).", "HSE06-D3(BJ) single point in our DFT code, with a search for lower electronic states (144 atoms): 31 s on one H200.", "rev-vdW-DF2 single points on 2 structures in our DFT code, with a search for lower electronic states (144 atoms): 406 s on 16 vCPUs (AMD EPYC).", "RPBE single points on 2 structures in our DFT code, with a search for lower electronic states (144 atoms): 321 s on 16 vCPUs (AMD EPYC).", "HSE06-D3(BJ) single points on 2 structures in our DFT code, with a search for lower electronic states (144 atoms): 41 s on one H200.", "r²SCAN+rVV10 force constants by finite differences in our DFT code, 3 runs (142 to 144 atoms): 847 to 7,118 s each on 16 vCPUs (AMD EPYC).", "r²SCAN+rVV10 force constants by finite differences in our DFT code (2 atoms): 35 s on 8 vCPUs (AMD EPYC)."]}